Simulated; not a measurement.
{"formula": "AgMgInF6", "space_group": "P4_2nm", "property": "Raman spectrum", "method": {"name": "harmonic modes at Γ, from force constants, Born charges and Raman tensors by perturbation theory in r²SCAN, with Placzek's formula for a powder's areas at 532 nm and 300 K, off resonance", "program": "The DFT code, with our own scripts for the modes, their symmetries and their areas", "known_error": "In our tests on 40 insulators, half of 110 measured Raman lines were met within 1.4%, and nine in ten within 7%; the line of largest area was the one that is measured strongest in 8 of 10 crystals (whose spectra we took from memory), and no efficiency was set against a measured one."}, "notes": ["Strongest means of largest area. Widths aren't calculated, and a narrow line may stand taller.", "Only a few kinds of bond are examined in naming a mode's motion, so it may also stretch others.", "Polar modes are given at their transverse frequencies, with only the Raman area that is scattered within about 15 cm⁻¹ of those. Their longitudinal and oblique waves scatter at other frequencies, and are left out of the lines, the total and the shares.", "Stability away from Γ wasn't calculated.", "The remaining notes are on the crystal's structure and ground state.", "r²SCAN puts Cu's and Ag's filled d levels too high, so such a compound's gap is typically 1 to 2 eV too narrow, and can close."], "caution": "Some of these results are doubtful; see the notes after them.", "structure": {"cell": {"a": 5.036, "c": 9.84}, "sites": [["Ag", "2a", 0, 0, 0], ["Mg", "2a", 0, 0, 0.3309], ["In", "2a", 0, 0, 0.6697], ["F", "4c", 0.1721, 0.1721, 0.4954], ["F", "4c", 0.2102, 0.2102, 0.1954], ["F", "4c", 0.2222, 0.2222, 0.8083]], "relaxed_in": "r²SCAN", "starting_structure": "a calculated one from the Alexandria database"}, "values": {"lines_allowed_by_symmetry": 34, "strongest_line_cm-1": 521, "strongest_line_percent_of_area": 43, "strongest_line_efficiency_1e-9_per_cm_per_sr": 30, "total_efficiency_1e-9_per_cm_per_sr": 69, "lines": [{"frequency_cm-1": 21, "symmetry": "B1", "area_percent_of_strongest": null, "kinetic_energy_and_motion": "F 100%"}, {"frequency_cm-1": 36, "symmetry": "E", "area_percent_of_strongest": null, "kinetic_energy_and_motion": "Ag 77%"}, {"frequency_cm-1": 66, "symmetry": "E", "area_percent_of_strongest": "<1", "kinetic_energy_and_motion": "In 43%, F 42%"}, {"frequency_cm-1": 76, "symmetry": "B2", "area_percent_of_strongest": "<1", "kinetic_energy_and_motion": "Ag 73%"}, {"frequency_cm-1": 96, "symmetry": "E", "area_percent_of_strongest": "<1", "kinetic_energy_and_motion": "Ag 59%, F 32%"}, {"frequency_cm-1": 129, "symmetry": "B1", "area_percent_of_strongest": "<1", "kinetic_energy_and_motion": "F 100%"}, {"frequency_cm-1": 130, "symmetry": "A1", "area_percent_of_strongest": 3, "kinetic_energy_and_motion": "Ag 66%, In 23%"}, {"frequency_cm-1": 142, "symmetry": "B2", "area_percent_of_strongest": "<1", "kinetic_energy_and_motion": "In 64%, F 21%, Ag 15%"}, {"frequency_cm-1": 153, "symmetry": "E", "area_percent_of_strongest": 3, "kinetic_energy_and_motion": "F 93%"}, {"frequency_cm-1": 155, "symmetry": "E", "area_percent_of_strongest": "<1", "kinetic_energy_and_motion": "F 60%, In 32%"}, {"frequency_cm-1": 185, "symmetry": "E", "area_percent_of_strongest": "<1", "kinetic_energy_and_motion": "F 67%, In 29%"}, {"frequency_cm-1": 221, "symmetry": "E", "area_percent_of_strongest": 16, "kinetic_energy_and_motion": "F 95%"}, {"frequency_cm-1": 231, "symmetry": "B2", "area_percent_of_strongest": 3, "kinetic_energy_and_motion": "F 66%, Mg 30%"}, {"frequency_cm-1": 240, "symmetry": "E", "area_percent_of_strongest": "<1", "kinetic_energy_and_motion": "F 77%"}, {"frequency_cm-1": 244, "symmetry": "A1", "area_percent_of_strongest": 4, "kinetic_energy_and_motion": "F 68%, In 25%"}, {"frequency_cm-1": 251, "symmetry": "B1", "area_percent_of_strongest": 8, "kinetic_energy_and_motion": "F 100%"}, {"frequency_cm-1": 261, "symmetry": "E", "area_percent_of_strongest": 6, "kinetic_energy_and_motion": "F 71%, Mg 19%"}, {"frequency_cm-1": 269, "symmetry": "A1", "area_percent_of_strongest": 13, "kinetic_energy_and_motion": "F 98%"}, {"frequency_cm-1": 272, "symmetry": "B2", "area_percent_of_strongest": "<1", "kinetic_energy_and_motion": "F 87%"}, {"frequency_cm-1": 326, "symmetry": "E", "area_percent_of_strongest": 1, "kinetic_energy_and_motion": "Mg 48%, F 48%"}, {"frequency_cm-1": 335, "symmetry": "E", "area_percent_of_strongest": 2, "kinetic_energy_and_motion": "Mg 51%, F 41%; stretches Mg–F"}, {"frequency_cm-1": 337, "symmetry": "A1", "area_percent_of_strongest": 5, "kinetic_energy_and_motion": "Mg 46%, F 44%"}, {"frequency_cm-1": 348, "symmetry": "B2", "area_percent_of_strongest": 14, "kinetic_energy_and_motion": "F 85%"}, {"frequency_cm-1": 376, "symmetry": "A1", "area_percent_of_strongest": 5, "kinetic_energy_and_motion": "F 80%, Mg 16%; stretches Mg–F and In–F"}, {"frequency_cm-1": 377, "symmetry": "E", "area_percent_of_strongest": 3, "kinetic_energy_and_motion": "F 67%, Mg 23%; stretches In–F"}, {"frequency_cm-1": 391, "symmetry": "A1", "area_percent_of_strongest": 10, "kinetic_energy_and_motion": "F 76%, Mg 24%; stretches Mg–F and In–F"}, {"frequency_cm-1": 395, "symmetry": "B2", "area_percent_of_strongest": "<1", "kinetic_energy_and_motion": "F 96%; stretches In–F"}, {"frequency_cm-1": 447, "symmetry": "B2", "area_percent_of_strongest": "<1", "kinetic_energy_and_motion": "F 60%, Mg 37%; stretches Mg–F"}, {"frequency_cm-1": 460, "symmetry": "E", "area_percent_of_strongest": 1, "kinetic_energy_and_motion": "F 81%; stretches Mg–F and In–F"}, {"frequency_cm-1": 462, "symmetry": "E", "area_percent_of_strongest": 2, "kinetic_energy_and_motion": "F 84%; stretches In–F and Mg–F"}, {"frequency_cm-1": 471, "symmetry": "A1", "area_percent_of_strongest": 30, "kinetic_energy_and_motion": "F 94%; stretches In–F"}, {"frequency_cm-1": 488, "symmetry": "B2", "area_percent_of_strongest": 2, "kinetic_energy_and_motion": "F 87%; stretches In–F"}, {"frequency_cm-1": 521, "symmetry": "A1", "area_percent_of_strongest": 100, "kinetic_energy_and_motion": "F 98%; stretches In–F and Mg–F"}, {"frequency_cm-1": 544, "symmetry": "B2", "area_percent_of_strongest": "<1", "kinetic_energy_and_motion": "F 84%; stretches In–F and Mg–F"}], "optical_modes_by_where_symmetry_allows_them": {"Raman": "3B1 + 9B2", "Raman and infrared": "8A1 + 14E", "neither Raman nor infrared": "3A2"}, "mean_electronic_permittivity": 2.34}, "ground_state": {"method": "r²SCAN", "program": "dft", "energy_above_hull_meV_per_atom": 39, "magnetic_order": "none"}, "notes_on_the_results": {"notes": ["Its lines under 50 cm⁻¹ aren't counted among the strongest, in the shares or in the efficiencies. They lie close to the laser's own line, and their areas go nearly as the inverse square of an unsure frequency. As calculated, and in percent of the strongest line above 50 cm⁻¹, those areas are under 1 at 21 and under 1 at 36 cm⁻¹.", "In the vibration at 521 cm⁻¹, with the largest move of an atom taken as 0.1 Å, the first-order changes of length include −0.01 to +0.10 Å for Mg–F (1.99 to 2.03 Å long, and changing most at 2.01), −0.10 to −0.04 Å for In–F (2.08 to 2.11 Å long, and changing most at 2.08) and −0.03 to +0.04 Å for Ag–F (2.34 to 2.46 Å long, and changing most at 2.44).", "For the three strongest lines above 50 cm⁻¹, the sites with at least 15% of the kinetic energy are: F2 (48%) and F3 (40%) in the A1 line at 521 cm⁻¹; F1 (80%) in the A1 line at 471 cm⁻¹; F2 (71%) and F3 (21%) in the E line at 221 cm⁻¹. An element's sites are numbered in the structure's order.", "With a least direct gap of only 2.33 eV in r²SCAN, the Raman strengths are rough, and in our test a gap of 1.2 eV gave ZnO the wrong strongest line. They grow fast as a gap narrows, so any error in the gap shows in them, and a laser of 2.33 eV that is near the real gap, or above it, gives other strengths, by resonance."]}, "run_times": {"this_property": ["r²SCAN DFPT Γ-point phonons, permittivity and Born charges with their ground state (18 atoms, 64 k-points, further k-points of its own for the field's response): 54 s on 16 vCPUs (AMD EPYC).", "r²SCAN DFPT Raman tensors and χ⁽²⁾ with their ground state (18 atoms, 75 k-points, further k-points of its own for the field's response): 2.0 min on 16 vCPUs (AMD EPYC).", "Together these used 47 vCPU-minutes."]}}